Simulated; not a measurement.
{"series": "Displacing F, bonded to 2 Al, in AlF3 (α-AlF₃ structure)", "what_changes": "the kick's direction (indexed in hexagonal axes)", "about": "These values are gathered from the members' own records, and the series may have further members that aren't given here. A pair of members is compared in the methods that have both. The methods disagree on it if two put it in opposite orders, each by more than any stated margin, and it's otherwise too close to tell if one is within that margin. Signs are counted likewise. A percentage is null where the mean size is within the margin. Agreement between methods doesn't show that they're right.", "quantities": [{"quantity": "the threshold displacement energy for any lasting damage, in eV", "methods_and_checks": ["Molecular dynamics in r²SCAN, in VASP, from rest, in cells of about 140 to 200 atoms. The damage may be among any of the crystal's elements, and not only the struck one. In crystals of this sort these thresholds haven't been checked against measurements. In oxides, the same method's least thresholds for O came out 60% and 72% under two measured ones."], "members": [{"member": "about 3° off [0 0 0 1], 54° from pointing at a bonded neighbour", "note": "In this direction the damage was watched three times as long as in others, since that of one kick had healed, or seemed to change, after the usual time. ", "r²SCAN": 34.2}, {"member": "about 3° off [1 1 −2 0], 39° from pointing at a bonded neighbour", "r²SCAN": 21.6}, {"member": "about 3° off [1 0 −1 0], 49° from pointing at a bonded neighbour", "r²SCAN": 28.4}, {"member": "about 3° off [−1 0 1 0], 78° from pointing at a bonded neighbour", "r²SCAN": 19.7}, {"member": "about 3° off the line of one of its bonds, towards that neighbour, 3° from pointing at a bonded neighbour", "note": "At 51.4 eV a Al–F distance fell to 0.98 Å, where these PAW files put two free atoms' energy 2.8 eV (5% of the kick) under that with all electrons. At 56.3 eV a Al–F distance fell to 0.96 Å, where these PAW files put two free atoms' energy 3.3 eV (6% of the kick) under that with all electrons.", "r²SCAN": 53.8}, {"member": "about 3° off the line of one of its bonds, away from that neighbour, 29° from pointing at a bonded neighbour", "r²SCAN": 37.4}, {"member": "random direction 1, along [0.86 0.14 −1 0.32], 29° from pointing at a bonded neighbour", "note": "In this direction the damage was watched three times as long as in others, since that of one kick had healed, or seemed to change, after the usual time.", "r²SCAN": 41.0}, {"member": "random direction 2, along [0.76 0.24 −1 0.91], 28° from pointing at a bonded neighbour", "r²SCAN": 44.8}, {"member": "random direction 3, along [0.7 0.3 −1 0.95], 28° from pointing at a bonded neighbour", "r²SCAN": 41.0, "RPBE": 41.0}, {"member": "random direction 4, along [−0.58 −0.37 0.94 1], 82° from pointing at a bonded neighbour", "note": "In this direction the damage was watched three times as long as in others, since that of one kick had healed, or seemed to change, after the usual time. At 18.8 eV a site of F is left over, but counts as switched bonds since nearly every atom keeps its usual number of neighbours, so the threshold for a vacancy may rest on our rule for an empty site.", "r²SCAN": 18.0}, {"member": "random direction 5, along [−0.74 −0.26 1 0.58], 97° from pointing at a bonded neighbour", "r²SCAN": 23.7}, {"member": "random direction 6, along [−0.81 −0.19 1 0.1], 79° from pointing at a bonded neighbour", "note": "At 35.7 eV the interstitial went so far that it ends nearer a periodic image of its vacancy than the vacancy itself.", "r²SCAN": 34.2}]}, {"quantity": "the threshold displacement energy for a vacancy and an interstitial, in eV", "methods_and_checks": ["Molecular dynamics in r²SCAN, in VASP, from rest, in cells of about 140 to 200 atoms. The damage may be among any of the crystal's elements, and not only the struck one. In crystals of this sort these thresholds haven't been checked against measurements. In oxides, the same method's least thresholds for O came out 60% and 72% under two measured ones."], "members": [{"member": "about 3° off [0 0 0 1], 54° from pointing at a bonded neighbour", "note": "In this direction the damage was watched three times as long as in others, since that of one kick had healed, or seemed to change, after the usual time. ", "r²SCAN": 34.2}, {"member": "about 3° off [1 1 −2 0], 39° from pointing at a bonded neighbour", "r²SCAN": 21.6}, {"member": "about 3° off [1 0 −1 0], 49° from pointing at a bonded neighbour", "r²SCAN": 28.4}, {"member": "about 3° off [−1 0 1 0], 78° from pointing at a bonded neighbour", "r²SCAN": 19.7}, {"member": "about 3° off the line of one of its bonds, towards that neighbour, 3° from pointing at a bonded neighbour", "note": "At 51.4 eV a Al–F distance fell to 0.98 Å, where these PAW files put two free atoms' energy 2.8 eV (5% of the kick) under that with all electrons. At 56.3 eV a Al–F distance fell to 0.96 Å, where these PAW files put two free atoms' energy 3.3 eV (6% of the kick) under that with all electrons.", "r²SCAN": 53.8}, {"member": "about 3° off the line of one of its bonds, away from that neighbour, 29° from pointing at a bonded neighbour", "r²SCAN": 37.4}, {"member": "random direction 1, along [0.86 0.14 −1 0.32], 29° from pointing at a bonded neighbour", "note": "In this direction the damage was watched three times as long as in others, since that of one kick had healed, or seemed to change, after the usual time.", "r²SCAN": 41.0}, {"member": "random direction 2, along [0.76 0.24 −1 0.91], 28° from pointing at a bonded neighbour", "r²SCAN": 44.8}, {"member": "random direction 3, along [0.7 0.3 −1 0.95], 28° from pointing at a bonded neighbour", "r²SCAN": 41.0}, {"member": "random direction 4, along [−0.58 −0.37 0.94 1], 82° from pointing at a bonded neighbour", "note": "In this direction the damage was watched three times as long as in others, since that of one kick had healed, or seemed to change, after the usual time. At 18.8 eV a site of F is left over, but counts as switched bonds since nearly every atom keeps its usual number of neighbours, so the threshold for a vacancy may rest on our rule for an empty site.", "r²SCAN": 19.7}, {"member": "random direction 5, along [−0.74 −0.26 1 0.58], 97° from pointing at a bonded neighbour", "r²SCAN": 23.7}, {"member": "random direction 6, along [−0.81 −0.19 1 0.1], 79° from pointing at a bonded neighbour", "note": "At 35.7 eV the interstitial went so far that it ends nearer a periodic image of its vacancy than the vacancy itself.", "r²SCAN": 34.2}]}, {"quantity": "the energy stored in the relaxed damage that the weakest damaging kick leaves, in eV", "methods_and_checks": ["Single points in VASP, without spin, on the damage that r²SCAN's molecular dynamics left, relaxed in r²SCAN. The members' damage may be of different kinds. These energies haven't been checked against measurements."], "members": [{"member": "about 3° off [0 0 0 1], 54° from pointing at a bonded neighbour", "note": "In this direction the damage was watched three times as long as in others, since that of one kick had healed, or seemed to change, after the usual time. ", "r²SCAN": 5.6, "PBEsol": 5.32, "RPBE": 5.63, "HSE06": 5.63}, {"member": "about 3° off [1 1 −2 0], 39° from pointing at a bonded neighbour", "r²SCAN": 5.53, "PBEsol": 5.31, "RPBE": 5.57, "HSE06": 5.58}, {"member": "about 3° off [1 0 −1 0], 49° from pointing at a bonded neighbour", "r²SCAN": 5.39, "PBEsol": 5.2, "RPBE": 5.51, "HSE06": 5.42}, {"member": "about 3° off [−1 0 1 0], 78° from pointing at a bonded neighbour", "r²SCAN": 5.49, "PBEsol": 5.23, "RPBE": 5.56, "HSE06": 5.51}, {"member": "about 3° off the line of one of its bonds, towards that neighbour, 3° from pointing at a bonded neighbour", "note": "At 51.4 eV a Al–F distance fell to 0.98 Å, where these PAW files put two free atoms' energy 2.8 eV (5% of the kick) under that with all electrons. At 56.3 eV a Al–F distance fell to 0.96 Å, where these PAW files put two free atoms' energy 3.3 eV (6% of the kick) under that with all electrons.", "r²SCAN": 5.54, "PBEsol": 5.26, "RPBE": 5.58, "HSE06": 5.57}, {"member": "about 3° off the line of one of its bonds, away from that neighbour, 29° from pointing at a bonded neighbour", "r²SCAN": 5.36, "PBEsol": 5.17, "RPBE": 5.52, "HSE06": 5.36}, {"member": "random direction 1, along [0.86 0.14 −1 0.32], 29° from pointing at a bonded neighbour", "note": "In this direction the damage was watched three times as long as in others, since that of one kick had healed, or seemed to change, after the usual time.", "r²SCAN": 5.52, "PBEsol": 5.27, "RPBE": 5.56, "HSE06": 5.58}, {"member": "random direction 2, along [0.76 0.24 −1 0.91], 28° from pointing at a bonded neighbour", "r²SCAN": 5.55, "PBEsol": 5.35, "RPBE": 5.69, "HSE06": 5.56}, {"member": "random direction 3, along [0.7 0.3 −1 0.95], 28° from pointing at a bonded neighbour", "r²SCAN": 5.55, "PBEsol": 5.35, "RPBE": 5.68, "HSE06": 5.56}, {"member": "random direction 4, along [−0.58 −0.37 0.94 1], 82° from pointing at a bonded neighbour", "note": "In this direction the damage was watched three times as long as in others, since that of one kick had healed, or seemed to change, after the usual time. At 18.8 eV a site of F is left over, but counts as switched bonds since nearly every atom keeps its usual number of neighbours, so the threshold for a vacancy may rest on our rule for an empty site.", "r²SCAN": 4.0, "PBEsol": 3.9, "RPBE": 4.18, "HSE06": 4.03}, {"member": "random direction 5, along [−0.74 −0.26 1 0.58], 97° from pointing at a bonded neighbour", "r²SCAN": 5.54, "PBEsol": 5.28, "RPBE": 5.6, "HSE06": 5.57}, {"member": "random direction 6, along [−0.81 −0.19 1 0.1], 79° from pointing at a bonded neighbour", "note": "At 35.7 eV the interstitial went so far that it ends nearer a periodic image of its vacancy than the vacancy itself.", "r²SCAN": 5.48, "PBEsol": 5.2, "RPBE": 5.53, "HSE06": 5.49}], "agreement": {"margin": 0.2, "all methods": {"on_each_member's_sign": {"agree": 12, "disagree": 0}, "on_each_pair's_order": {"agree": 11, "disagree": 0, "too_close_to_tell": 55}}, "PBEsol against r²SCAN": {"on_each_member's_sign": {"agree": 12, "disagree": 0}, "on_each_pair's_order": {"agree": 11, "disagree": 0, "too_close_to_tell": 55}, "mean_difference": -0.226, "mean_absolute_difference_as_percent_of_the_mean_size": 4.2, "mean_absolute_difference_in_changes_between_members_as_percent_of_their_mean_size": 18.8}, "RPBE against r²SCAN": {"on_each_member's_sign": {"agree": 12, "disagree": 0}, "on_each_pair's_order": {"agree": 11, "disagree": 0, "too_close_to_tell": 55}, "mean_difference": 0.0883, "mean_absolute_difference_as_percent_of_the_mean_size": 1.6, "mean_absolute_difference_in_changes_between_members_as_percent_of_their_mean_size": 19.6}, "HSE06 against r²SCAN": {"on_each_member's_sign": {"agree": 12, "disagree": 0}, "on_each_pair's_order": {"agree": 13, "disagree": 0, "too_close_to_tell": 53}, "mean_difference": 0.0258, "mean_absolute_difference_as_percent_of_the_mean_size": 0.5, "mean_absolute_difference_in_changes_between_members_as_percent_of_their_mean_size": 6.2}}}]}